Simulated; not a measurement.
{"material": "amorphous Ta₅₁Hf₄₉ oxide", "nominal_atomic_percent": {"Hf": 15.05, "O": 69.28, "Ta": 15.67}, "how_its_cells_were_made": "The learned potential PET-MAD-S 1.6 cooled 6 melts of about 102 atoms (starting temperature 4300 to 4500 K) at 95 to 99 K/ps, with its pressure corrected to DFT's, to 45% of their starting temperature, and then to 300 K in a few ps. VASP, in r²SCAN+rVV10 without spin, then relaxed each glass's atoms and volume at 0 K. Springs kept the hot anions from pairing. So fast a quench leaves more disorder than a real glass has, and the composition may really crystallise or unmix.", "cells": 6, "density": {"method": "The volume that VASP's r²SCAN+rVV10 gave after the learned potential's quench.", "known_error": "It was 4% from the measured density (root mean square) in 45 oxide glasses and dense films.", "g_per_cm3": 8.54}, "thermal_conductivity": {"method": "Calculated by the harmonic theory of Allen and Feldman, in r²SCAN+rVV10 without spin, by our plane-wave PAW DFT code. That relaxed each cell's atoms again at its volume, to 0.003 eV/Å, and found its force constants by perturbation theory, at 500 eV and Γ. They were interpolated to 4×4×4 wavevectors, with the long-ranged forces of the Born charges. A mode's diffusivity sums its couplings to the others by the heat flux, and we gave that sum's delta function a Gaussian's standard deviation of 1.1 meV, which is four spacings of the lower half of the modes. The modes have Bose–Einstein statistics, and the structure is frozen at every temperature. Anharmonicity, the long free paths of sound waves, any electrons' heat and a film's interfaces are left out.", "known_error": "It usually reads low, and it failed its check on films. For about 55 bulk oxide glasses at room temperature, it gave a median 0.8 of the measured value, and 0.65 to 1.1 for eight in ten. About a quarter of those were measured as diffusivities, which we multiplied by our own heat capacities. For 19 oxide and nitride films the median was 0.8 too, but that range was 0.5 to 1.6, and it predicted the changes between one laboratory's films no better than assuming none. In–Zn and In–Ga–Zn oxides read 0.45 to 0.75, and no oxide of Hf or Zr could be checked. Other temperatures are nearly unchecked, and the cold values can be much lower still, as Si₃N₄'s was at 100 K.", "numerical_tests": "In tests on three to fourteen oxide cells each, other k-points, a higher cutoff or HSE06 moved the value at 300 K by under 2%. Twice the atoms moved Al₂O₃'s by 2%, and SiO₂'s by −1 ± 8%. VASP's force constants, with our own sum, agreed within 3% in two cells.", "at_300_k_w_per_m_k": 0.755, "its_standard_error_over_the_cells": 0.02, "by_cell_at_300_k_w_per_m_k": {"1": 0.739, "2": 0.797, "3": 0.728, "4": 0.788, "5": 0.776, "6": 0.702}, "thermal_diffusivity_at_300_k_mm2_per_s": 0.316, "by_temperature_w_per_m_k": {"100 K": 0.376, "150 K": 0.513, "200 K": 0.617, "250 K": 0.696, "300 K": 0.755, "400 K": 0.831, "500 K": 0.875, "600 K": 0.902}}, "minimum_thermal_conductivity": {"method": "Cahill and Pohl's formula, for comparison, with the speeds of sound from Voigt's averages of VASP's r²SCAN+rVV10 elastic constants. For those a learned potential proposed how the ions follow a strain.", "known_error": "For about 75 oxides and nitrides, the value at 300 K was a median 1.0 times the measured one, and 0.7 to 1.6 for eight in ten. Such cells' Young's moduli average about a fifth under the measured ones, so the speeds are probably a tenth low.", "longitudinal_and_transverse_speeds_km_per_s": [4.25, 2.29], "at_300_k_w_per_m_k": 0.82, "at_high_temperature_w_per_m_k": 0.89}, "thermodynamics": {"method": "Our harmonic sums over the same r²SCAN+rVV10 modes of our DFT code, at constant volume.", "known_error": "They weren't checked against measurements. They leave out anharmonicity, expansion, the glass transition and the configurational entropy.", "heat_capacity_j_per_g_k": {"100 K": 0.12, "150 K": 0.177, "200 K": 0.221, "250 K": 0.255, "300 K": 0.28, "400 K": 0.313, "500 K": 0.332, "600 K": 0.344}, "vibrational_entropy_at_300_k_j_per_k_and_mole_of_atoms": 20.3, "zero_point_energy_mev_per_atom": 70.3}, "vibrations": {"method": "Our sums over the same harmonic r²SCAN+rVV10 modes and Allen–Feldman diffusivities of our DFT code, with the cells pooled. A participation ratio is 1 where all atoms share a mode's energy equally.", "known_error": "They weren't checked against measurements. In four cells of various glasses, VASP's wavenumbers agreed within about 5 cm⁻¹ (root mean square). So small a cell describes the lowest band poorly, and overstates a localised mode's participation ratio.", "columns": ["per cent of the modes", "their mean diffusivity in mm²/s", "per cent of the conductivity at 300 K", "their mean participation ratio at Γ", "per cent of the infrared intensity at Γ, by the Born charges of every cell"], "by_wavenumber_per_cm": {"0 to 100": [10.7, 0.495, 22.4, 0.24, 0.8], "100 to 200": [18.6, 0.334, 25.4, 0.31, 4.5], "200 to 300": [15.2, 0.259, 14.8, 0.35, 13.6], "300 to 400": [13.0, 0.279, 12.3, 0.33, 21.1], "400 to 500": [12.7, 0.259, 9.6, 0.29, 18.1], "500 to 600": [10.1, 0.256, 6.4, 0.24, 14.8], "600 to 700": [8.3, 0.294, 4.9, 0.23, 13.7], "700 to 800": [5.2, 0.322, 2.7, 0.23, 6.9], "800 to 900": [4.1, 0.24, 1.2, 0.15, 4.1], "900 to 1000": [1.9, 0.131, 0.3, 0.08, 2.2], "1000 to 1100": [0.2, 0.055, 0.0, 0.03, 0.2]}}, "dielectric_response": {"method": "Perturbation theory in r²SCAN+rVV10 by our DFT code, on a shifted 2×2×2 mesh, with the ions' part from the harmonic modes at Γ. One soft mode can dominate that part in a cell, so these are medians over every cell.", "known_error": "These weren't themselves checked against measurements. In 356 oxide cells both constants were a median 2% above those of a method in VASP, whose static constant erred by about 25% against measured oxides. That one was 1.6 to 1.8 times too high for five of nine films with much La or Zr, and only 0.4 to 0.6 of the four highest measured constants, those of Nb₂O₅, SrTa₂O₆, LaLuO₃ and a bismuth borate.", "electronic_dielectric_constant": 4.41, "static_dielectric_constant": 20.6, "mean_born_charges_e": {"Hf": 5.2, "O": -2.49, "Ta": 6.02}}, "run_times": ["r²SCAN+rVV10 relaxation, perturbation theory with a field and Allen–Feldman sums in our DFT code, 6 runs (101 to 104 atoms): 526 to 807 s each on 16 vCPUs (AMD EPYC)."]}